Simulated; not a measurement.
{"formula": "CdZnTe2", "space_group": "Cm", "property": "point defect", "of": {"defect": "Li on Zn's site", "site": ["Zn", "2a", 0.4921, 0, 0.4873]}, "method": {"name": "HSE06 supercell at one k-point, with the atoms held where r²SCAN+rVV10 left them after a search in PBEsol, and corrected for its size", "program": "VASP 6.6.1, with our DFT code for the band gap and the permittivities, and pydefect 0.10.1 for the correction"}, "notes": ["The remaining notes are on the crystal's structure and ground state.", "The gap in r²SCAN+rVV10 is typically 20 to 30% too narrow, by our tests.", "With spin–orbit coupling a gap in r²SCAN+rVV10 is usually too narrow, so it needn't be nearer the real one than the gap without."], "caution": "Some of these results are doubtful; see the notes after them.", "values": {"stable_charges": null, "transition_levels": null}, "structure": {"cell": {"a": 16.469, "b": 4.433, "c": 7.714, "beta": 117.39}, "sites": [["Cd", "2a", 0, 0, 0], ["Cd", "2a", 0.2414, 0, 0.9093], ["Zn", "2a", 0.4921, 0, 0.4873], ["Zn", "2a", 0.7496, 0, 0.4172], ["Te", "2a", 0.0501, 0, 0.6985], ["Te", "2a", 0.3097, 0, 0.3185], ["Te", "2a", 0.5676, 0, 0.248], ["Te", "2a", 0.8088, 0, 0.7966]], "relaxed_in": "r²SCAN+rVV10", "starting_structure": "a calculated one from the Alexandria database"}, "ground_state": {"method": "r²SCAN+rVV10", "program": "our DFT code", "energy_above_hull_meV_per_atom": 19, "magnetic_order": "none"}, "notes_on_the_results": {"notes": ["Charges from +1 to −1 were calculated, in a supercell of 48 atoms whose images lie 10.6 Å apart. There, at one mean-value k-point, away from Γ, VASP relaxed eight defect structures with PBEsol, and then, with r²SCAN+rVV10, the best at each charge that the defect held. A relaxation stops, often at its first step in the second functional, once it is predicted to gain under 4 meV more in the first or 8 meV in the second, and that gain is counted. One that runs out of steps may have up to 50 meV left. The size correction (after Kumagai and Oba) uses a static permittivity of 10.0 to 10.6 by axis. Of two sites it is on the one that is lowest at a charge of −1, by 0.01 eV in PBEsol. Its other charges were started only there, and on another site its levels may differ.", "VASP then ran HSE06 on three of the defect's structures and on the perfect cell, with the atoms held. Those are the states that were stable in r²SCAN or might become so, and the hybrid hasn't tested any other charge. The valence-band top is the perfect cell's highest level, moved by r²SCAN's step from its k-point to the true top, and the gap of 1.8 eV is HSE06's by our DFT code. These values leave out spin–orbit coupling, which narrows the ground state's gap by 0.25 eV.", "Its levels in HSE06 aren't settled, since not every run finished soundly.", "Counting from the valence-band top, the study from r²SCAN+rVV10's energies, in the same gap, has (0/−1) shallow, about 0.066 eV from the valence-band top by a hydrogen-like model.", "These further numbers aren't settled. By HSE06's own states, at 0 and −1, (0/−1) lies 0.06 eV above the valence-band top. The energy of so spread a hole depends on the cell. At its one k-point, the perfect crystal's highest filled level lies 0.25 eV below the valence-band top, and the hole gains up to 0.09 eV by exchange with itself.", "The remaining notes are on the crystal's structure and ground state.", "Another structure of this formula, one from the Materials Project in space group I-42d, lies 15 meV per atom below the crystal."], "on_the_method": {"known_error": "Only two deep acceptors' levels were checked, which were 0.06 and 0.13 eV deeper than measured."}}, "run_times": {"this_property": ["Our DFT code, r²SCAN single point, 2 runs (8 atoms): 11 s (45 k-points) and 26 s (160 k-points) on 4 vCPUs (AMD EPYC).", "Our DFT code, r²SCAN single point with band energies, 2 runs (8 atoms, 45 k-points): 12 s (bands at 5 k-points) and 32 s (bands at 92 k-points) on 4 vCPUs (AMD EPYC).", "Our DFT code, HSE06 single point (8 atoms, 72 k-points): 2.5 min on 16 vCPUs (AMD EPYC).", "Our DFT code, r²SCAN single point with band energies (8 atoms, 80 k-points, bands at 4 k-points): 19 s on 4 vCPUs (AMD EPYC).", "Our DFT code, r²SCAN DFPT Γ-point phonons, permittivity and Born charges with their ground state (8 atoms, 96 k-points, 450-point k-mesh for the density and further k-points of its own for the field's response): 2.1 min on 16 vCPUs (AMD EPYC).", "pydefect, finite-size charge corrections, 10 runs: 2 to 3 s each on 4 vCPUs (AMD EPYC), summing to 29 s.", "Its runs, timed or not, include those on the perfect crystal, and the semilocal search for the defect's structures."]}}